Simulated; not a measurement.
{"formula": "Cs2I4O11", "space_group": "P2_1/c", "property": "point defect", "of": {"defect": "Cs vacancy", "site": ["Cs", "4e", 0.1247, 0.2459, 0.0606]}, "method": {"name": "r²SCAN supercell at one k-point, searched from several starting structures in PBEsol, corrected for its size, and set against HSE06's band edges", "program": "VASP 6.6.1, with our DFT code for the band edges and the permittivity, and pydefect 0.10.1 for the correction", "known_error": "This sort of defect wasn't checked systematically, but donors' levels deeper than 0.1 eV were 0.4 eV from measured ones on average, and anion vacancies' 0.6 eV, and localised holes were up to 0.8 eV too deep; formation energies were 0.5 eV off for Schottky and Frenkel pairs, nearly all in halides, and a like calculation of neutral oxygen vacancies was 0.8 eV off."}, "notes": ["Each charge's spin was chosen at a k-point that splits degenerate levels, and in PBEsol unless another came close there, so a higher one may be the true one. Only the nearest neighbours are listed, so longer bonds may be left out. HSE06 often makes so wide a gap too narrow, by a few tenths of an eV or, in the widest, by over 2 eV, so levels may lie further from one edge or both than is given, and one just inside the true gap may be missed. The edges' error also passes into the formation energies of charged states, and of those with a shallow or localised carrier.", "The remaining notes are on the crystal's structure and ground state.", "The gap in r²SCAN is typically 20 to 30% too narrow, by our tests."], "caution": "Some of these results are doubtful; see the notes after them.", "values": {"host_band_gap_eV": 4.33, "stable_charges": [3, 0, -1], "transition_levels": [{"charges": "+3/0", "above_valence_band_eV": null, "below_conduction_band_eV": null}, {"charges": "0/-1", "above_valence_band_eV": 0.98, "below_conduction_band_eV": 3.35, "kind": "hole localised at the defect"}], "formation_energy_with_fermi_level_at_valence_band_top_eV": {"+3": null, "0": 1.49, "-1": 2.48}, "formation_energy_with_fermi_level_in_mid_gap_eV": 0.31, "growth_for_these_energies": {"chemical_potentials_from_elements_at_0_K_eV": {"Cs": -4.14}, "in_equilibrium_with": ["solid CsIO₃ from the Materials Project"]}, "unpaired_electrons": {"+3": 2, "0": 1, "-1": 0}, "capture_of_a_carrier": {"charge_before": 0, "captures": "electron", "zero_phonon_line_eV": 3.35, "relaxation_energy_eV": 1.54, "mean_phonon_energy_meV": 45, "huang_rhys_factor": 34.5, "classical_barrier_to_nonradiative_capture_eV": 0.53, "emission_peak_if_radiative_eV": 1.8, "emission_width_at_300_K_eV": 0.74}}, "structure": {"cell": {"a": 12.818, "b": 7.474, "c": 16.241, "beta": 121.85}, "sites": [["Cs", "4e", 0.1247, 0.2459, 0.0606], ["Cs", "4e", 0.37, 0.2474, 0.4288], ["I", "4e", 0.009, 0.5166, 0.2343], ["I", "4e", 0.2324, 0.7207, 0.731], ["I", "4e", 0.27, 0.7232, 0.4953], ["I", "4e", 0.4929, 0.037, 0.738], ["O", "4e", 0.0613, 0.7455, 0.7202], ["O", "4e", 0.0776, 0.5317, 0.8936], ["O", "4e", 0.1074, 0.1147, 0.2501], ["O", "4e", 0.1583, 0.6781, 0.6033], ["O", "4e", 0.1635, 0.548, 0.4208], ["O", "4e", 0.2371, 0.5387, 0.2347], ["O", "4e", 0.3286, 0.7066, 0.9201], ["O", "4e", 0.3867, 0.1142, 0.2433], ["O", "4e", 0.3975, 0.0349, 0.6078], ["O", "4e", 0.3979, 0.5791, 0.5774], ["O", "4e", 0.4109, 0.7452, 0.7521]], "relaxed_in": "r²SCAN", "starting_structure": "a measured one from the Crystallography Open Database"}, "ground_state": {"method": "r²SCAN", "program": "our DFT code", "energy_above_hull_meV_per_atom": 0, "magnetic_order": "none"}, "notes_on_the_results": {"notes": ["Charges from +3 to −1 were calculated, in a supercell of 136 atoms whose images lie 14.8 Å apart. There, at one mean-value k-point, away from Γ, VASP relaxed 17 defect structures with PBEsol, and then, with r²SCAN, the best at each charge that the defect held. A relaxation stops, often at its first step in the second functional, once it is predicted to gain under 4 meV more in the first or 8 meV in the second, and that gain is counted. One that runs out of steps may have up to 50 meV left. The size correction (after Kumagai and Oba) uses a static permittivity of 9 to 34 by axis. Of two sites it is on the one that is lowest at a charge of −1, by 0.00 eV in PBEsol. Its other charges were started only there, and on another site its levels may differ.", "Aligned by the mean electrostatic potential, HSE06's valence-band top lies 0.59 eV below r²SCAN's, and its conduction-band bottom 0.26 eV above r²SCAN's, whose gap is 3.48 eV with the supercell's settings. These values leave out spin–orbit coupling, which narrows the ground state's gap by 0.07 eV. Unless it is said below, a deep level stays put while those edges move, so its depth changes by that edge's shift.", "At the level (0/−1) the hole is localised on a pair of O that were 2.78 Å apart. Its energy is taken from the orbital that it empties, in the distorted cell with that orbital filled, since r²SCAN would spread it out, and moves with the valence-band top from r²SCAN to HSE06.", "At a charge of −1, its 10 nearest O (at first 3.21 to 3.87 Å away) move by up to 0.2 Å outwards. At a charge of +3, with two unpaired electrons and 99% of the atoms' spin on two O, one O atom nearby moves 2.6 Å towards the site, and then has 1 O at 1.22 Å, while one other O atom moves 2.5 Å towards the site. At a charge of 0 the defect has the localised hole. It is shared by two O, which close from 2.78 to 2.38 Å and hold 55% and 40% of its orbital.", "By these energies the crystal can't form from I₂ and O₂ at 1000 K and 1 bar (−1.06 eV for I and −1.10 eV for O), so the growth that needs the least of those gases is taken, whether or not it is the best.", "At a charge of 0 the defect can capture an electron from the conduction-band bottom, which frees 3.35 eV. The atoms then move, by 6.5 amu^½ Å in mass-weighted distance, and give 1.54 eV to phonons, so the emission peaks at 1.80 eV. Of that relaxation, 0.30 eV is the correction for the cell's size, mostly for the ions' polarisation beyond it. The motion and its forces are only those within the cell. By the forces that set off that motion, the phonons' mean energy is 45 meV, and so the Huang–Rhys factor is 34. That makes the band 0.62 eV wide at half its height in the cold, and 0.74 eV at 300 K. The two states' parabolas cross 0.53 eV up, which is the classical barrier to capture without light. Any error in HSE06's gap passes into these energies. Stiff modes rule the phonons' mean energy, so the Huang–Rhys factor is a lower bound. The electron is taken from its band's edge, though by this method it first traps itself in this crystal, by 1.68 eV, which would lower the zero-phonon line by as much. In our tests in GaN, this method's emission peaks were 0.15 to 0.9 eV too low.", "Where this defect's charge is +3, +2 or +1, an atom has left its site, or a carrier lies some way off, so the defect has no clear centre. The size correction's point charge is then put at whichever of several places, among the defect's parts, makes the correction largest. One point charge describes so extended a defect only roughly, so those energies and their levels are less sure.", "By this method a hole also traps itself in the perfect crystal, by 0.73 eV, so no more than the rest of its depth binds it to the defect.", "With the Fermi level at the valence-band top, the formation energy is 0.85 eV at a charge of +2 and 1.93 eV at +1. By these runs those charges are never stable.", "With the Fermi level near enough to the valence-band top, or less than 1.85 eV below the conduction-band bottom, its energy may be below zero, and if so it would form until it had pushed the Fermi level back.", "At one or more charges, the potentials at the distant atoms, on which the correction for the supercell's size is aligned, disagree among themselves. So that correction is unusually uncertain there, and the values that it's likeliest to spoil aren't given."]}, "run_times": {"this_property": ["Our DFT code, r²SCAN single point (68 atoms, 12 k-points): 31 s on 16 vCPUs (Intel Xeon).", "Our DFT code, HSE06 single point with band energies (68 atoms, 4 k-points, bands at 2 k-points): 6.9 min on 32 vCPUs (Intel Xeon).", "Our DFT code, r²SCAN single point with band energies (68 atoms, 16 k-points, bands at 4 k-points): 35 s on 16 vCPUs (Intel Xeon).", "Our DFT code, r²SCAN DFPT Γ-point phonons, permittivity and Born charges with their ground state (68 atoms, 12 k-points, further k-points of its own for the field's response): 17 min on 16 vCPUs (Intel Xeon).", "pydefect, finite-size charge corrections, 27 runs: 2 to 4 s each on 4 vCPUs, summing to 64 s.", "Its runs, timed or not, include those on the perfect crystal, and any on an element, but not those behind its hull of competing phases."]}}